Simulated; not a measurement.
{"formula": "Li3Sb", "space_group": "Fm-3m", "property": "relaxed structure and formation energy", "method": {"name": "r²SCAN", "program": "dft", "known_error": "On compounds other than oxides and halides in our tests, it missed measured formation enthalpies by 0.06 eV per atom and volumes by 1.6% on average. Its competing phases and elements may have used one too. Put on one zero, their energies agreed within 0.13 meV per atom in nine of ten, but about one magnetic run in fifty ended in another state."}, "notes": ["A learned potential took the relaxation's first steps, and DFT finished it. No distortion of lower symmetry was looked for, except any that an order of spins or orbitals brings, so the crystal may be unstable against one.", "The values with spin–orbit coupling rest on a further run, with no atom moved. All the others leave it out.", "The hull is built from a list of measured and predicted phases of these elements, in the same method. Most of those were relaxed by a learned potential and then loosely by DFT, which in a few left the potential's cell as it was.", "A label such as Li1 counts that element's sites, in the structure's order.", "The formation energy is relative to bcc Li and rhombohedral Sb.", "A real form can lie above another if it is made at high pressure or temperature. DFT can also misrank two forms, as r²SCAN puts rutile above anatase, and hcp Co above bcc.", "With spin–orbit coupling a gap in r²SCAN is usually too narrow, so it needn't be nearer the real one than the gap without."], "caution": "Some of these results are doubtful; see the notes after them.", "values": {"formation_energy_eV_per_atom": -0.732, "energy_above_hull_meV_per_atom": 10, "cohesive_energy_eV_per_atom": 2.55, "band_gap_eV": 1.1, "gap_is_direct": false, "least_direct_gap_eV": 3.0, "density_g_per_cm3": 3.38, "volume_Å3_per_atom": 17.53, "magnetic_order": "none", "formation_energy_with_spin_orbit_eV_per_atom": -0.731, "band_gap_with_spin_orbit_eV": 0.91, "least_direct_gap_with_spin_orbit_eV": 2.81, "dimensions_of_bonding": 3, "is_polar": false, "nearest_neighbours_Å": {"Li–Li": 2.83, "Li–Sb": 2.83}, "neighbours": {"Li1": "8 Li at 2.83 Å and 6 Sb at 3.27 Å", "Li2": "10 Li (4 at 2.83 and 6 at 3.27 Å) and 4 Sb at 2.83 Å", "Sb": "14 Li (8 at 2.83 and 6 at 3.27 Å)"}, "lowest_mixture_of_other_formulas": [{"formula": "Li27Sb10", "space_group": "C2/m", "share_of_atoms": 0.712, "formation_energy_eV_per_atom": -0.701, "structure_is_from": "the Materials Project"}, {"formula": "Li4Sb", "space_group": "C2/m", "share_of_atoms": 0.288, "formation_energy_eV_per_atom": -0.554, "structure_is_from": "OQMD"}], "energy_above_that_mixture_meV_per_atom": -74}, "measured": ["Measured at an unlisted temperature: a = 6.559 Å (Zeitschrift für Physikalische Chemie, Abteilung B: Chemie der Elementarprozesse, Aufbau der Materie 22, 829, 1937; COD 1011380). Cells that old were often given in kX units, and so may be 0.2% too short. The relaxed volume is 0.6% smaller.", "The measured voltage against the metal of its Li atoms is 0.948 V, between Li₃Sb and Li₂Sb, at room temperature, from plateaus in the voltage curve (quoted by Chen et al., Advanced Science, 2016).", "Measured: band gap 1.25 eV (β).", "Measured: density 3.34 g/cm³ (β, X-ray density).", "Measured: density 3.34 g/cm³ (β, BiF3 type, X-ray density).", "Measured on Li3Sb (Fm-3m): smallest direct gap 3.1 eV (film, optical).", "Measured: volume 17.75 Å³/atom (diffraction)."], "structure": {"cell": {"a": 6.546}, "sites": [["Li", "4a", 0, 0, 0], ["Li", "8c", 0.25, 0.25, 0.25], ["Sb", "4b", 0.5, 0.5, 0.5]], "relaxed_in": "r²SCAN", "before_relaxation": {"source": "a measured one from the Crystallography Open Database", "space_group": "Fm-3m", "cell": {"a": 6.559}, "sites": [["Li", "4a", 0, 0, 0], ["Li", "8c", 0.25, 0.25, 0.25], ["Sb", "4b", 0.5, 0.5, 0.5]]}}, "notes_on_the_results": {"notes": ["The crystal lies 10 meV per atom above another structure of this formula, a measured one (COD 1010289) in space group P6_3/mmc. That structure has a formation energy of −0.742 eV per atom and 19.6 Å³ per atom, and is listed with 8 atoms in its primitive cell. On its own mesh of k-points, that structure's gap is 1.0 eV in r²SCAN (a full calculation, which looks between those k-points, may find it up to 1 eV narrower, or closed).", "The relaxed crystal is itself among the listed phases, one from the Materials Project, and the Materials Project or the COD lists a sample in its space group.", "No moments survive from a start with parallel spins.", "The band gap is indirect, from Γ to X. The least direct gap lies at Γ.", "Without spin–orbit coupling, a narrow gap in r²SCAN of a compound of Sb, Te, Hg or Tl can be too wide as well as too narrow."]}, "run_times": {"relaxation_and_ground_state": ["r²SCAN single point, 3 runs (4 atoms): from 4 s (5×5×5 k-mesh) to 6 s (8×8×8 k-mesh) on 4 vCPUs (AMD EPYC), summing to 15 s.", "r²SCAN relaxation (4 atoms, 5×5×5 k-mesh, 4 steps): 4 s on 4 vCPUs (AMD EPYC).", "r²SCAN single point with band energies, 3 runs (4 atoms, 5×5×5 k-mesh): from 3 s (bands at 47 k-points) to 7 s (bands at 20 k-points) on 4 vCPUs (AMD EPYC), summing to 14 s.", "r²SCAN+SOC single point with band energies, 2 runs (4 atoms, 5×5×5 k-mesh): 6 s (bands at 9 k-points) and 6 s (with a search for the band edges over many further k-points) on 4 vCPUs (AMD EPYC).", "Together these used 3.0 vCPU-minutes."]}}